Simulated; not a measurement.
{"material": "amorphous SiO₂/largely crystalline HfO₂ with an oxide layer of 50% Dy and 50% Sr", "family": "dipole layers between amorphous silica and largely crystalline hafnia", "design": {"dopant": "Dy", "codopant": "Sr", "share": 50}, "added_cations_1e14_per_cm2": {"Dy": 3.63, "Sr": 3.63}, "method": "Learned potentials made this structure. NEP89 quenched the two films, and PET-MAD relaxed them, and then, with every mass set to 25 u, melted the middle of the stack at 5000 K, held it at 3200 K for 4.5 ps, cooled it to 1400 K in 9 ps and then to 100 K, and relaxed it. r²SCAN in our DFT code at 500 eV (PAW, Γ point, dipole correction) then relaxed it for up to 12 steps, towards 0.12 eV/Å. Atoms tagged 0 stayed where the potentials put them, and those tagged 2 moved as one body. The undoped stacks' and crystalline oxides' values were calculated beforehand in our DFT code, with the same PAW files. A threshold shift is the vacuum step of a blank, which is the same stack with a layer of HfO₂, less this stack's. The learned potential is poor for open 4f shells, so it melted Y in place of Dy, and only the DFT relaxation tells the two apart. There Dy is trivalent, with its 4f electrons held in the core, so their levels are left out of the gap.", "check_against_measurements": "This method missed its check: for six elements, differences between mean shifts were 0.32 V off, where 0.25 was allowed and predicting no change gives 0.44. That supports a large change's direction, and not its size. The other quantities are unchecked. Measured with Dy alone, in other stacks: about −0.25 V from a 1 nm cap, of which an unknown share reached the interface (Van Elshocht et al., Journal of Vacuum Science and Technology B 27, 209, 2009). Measured with Sr alone, in other stacks: the most negative of five caps of unknown dose (Kirsch et al., Applied Physics Letters, 2008), whose shifts were 0.25 to 0.6 V in size (Sivasubramani et al., VLSI Symposium 2007).", "limits": "There is no silicon channel, gate metal or fixed charge, and the layer was put at the interface by hand. The potentials have no explicit long-range electrostatics. PET-MAD's energies favour large dipoles more than r²SCAN's do, so it probably exaggerates differences between layers. The slab's free faces can set its gap. The melt's height is fixed by an assumed volume for each oxide, which the added thickness mostly repeats.", "note": "This is one small glass. Its step scatters from glass to glass by 0.6 to 1.2 V, depending on the layer, so only the mean of many is a prediction. A state's shares are as our DFT code divides it among the atoms, and another division would give other shares.", "caution": "Some of these results are doubtful; see the notes after them.", "zero_of_the_shifts": "The blank only adds HfO₂ to HfO₂, which should shift nothing, yet its vacuum step lies 0.26 ± 0.05 V from that of the stack with no layer, for an unknown cause. So the zero of these shifts is unsure by about that much, and those from the blank were mostly more negative than the measured ones.", "threshold_shift_of_all_cells_V": {"mean": -0.905, "standard_error": 0.085, "cells": 127, "mean_from_the_stack_with_no_layer": -0.65}, "r2SCAN": {"vacuum_step_hafnia_less_silica_eV": -1.155, "slab_gap_eV": 3.976, "highest_filled_state_shares": {"O": 0.94, "Si": 0.04, "Hf": 0.0, "Dy": 0.0, "Sr": 0.01}, "lowest_empty_state_shares": {"O": 0.46, "Si": 0.01, "Hf": 0.43, "Dy": 0.08, "Sr": 0.02}, "threshold_shift_V": -0.472, "largest_force_left_eV_per_angstrom": 0.096, "dopants": {"Dy": {"effective_coordination_number": 5.16, "oxygen_bond_angstrom": 2.257, "share_of_its_oxygens_on_Si": 0.56, "share_of_its_oxygens_on_Hf": 0.56}, "Sr": {"effective_coordination_number": 4.89, "oxygen_bond_angstrom": 2.48, "share_of_its_oxygens_on_Si": 0.7, "share_of_its_oxygens_on_Hf": 0.45}}, "Si_O_Si_bridges": 41, "oxygens_on_one_Si": 14, "O_O_bonds": 0}, "structure_from_the_learned_potentials": {"cell_angstrom": [10.5, 10.5, 29.0], "elements": "O O O Si O Si Si Si O O O O O O Si O Si Si O O O O O O Si O Si O O Si Si Si O Si O O O Si Si O O O O O O O O Si O O O Si O Si O O O O O O Si O Si O Si O Si O Si O Si O O O O O O O Hf O O O O O O Hf Hf Hf O Hf O Hf O O Hf O O O O O O O O O O Hf O O Hf O O O O Hf O Hf Hf O O O O Hf O Hf O O Hf O O O Hf Hf O O Hf Hf Hf Hf O Hf Hf O O Hf Dy O Dy O Sr Sr Dy Sr O O O O O Sr O O O Dy", "tags": "101000111111111001111000110001010101111100111011101011100000001001110000112112112122122211111222121211211222112211112222212112211111212222212221111111111111111111", "positions_angstrom": [[5.896, 7.48, 11.463], [4.009, 0.845, 5.73], [3.087, 2.407, 13.224], [4.506, 9.771, 5.845], [3.148, 3.468, 6.197], [2.521, 4.906, 6.794], [3.779, 4.966, 9.695], [9.258, 2.967, 9.259], [6.035, 10.365, 12.378], [0.031, 6.151, 10.676], [8.716, 2.094, 12.8], [7.997, 0.285, 10.698], [2.745, 5.824, 10.608], [8.879, 7.098, 12.424], [5.194, 9.817, 13.683], [4.399, 2.02, 8.09], [7.486, 9.611, 6.036], [4.26, 1.991, 9.791], [3.694, 10.422, 13.329], [3.325, 1.037, 10.814], [7.832, 6.397, 10.052], [7.993, 0.663, 5.895], [10.472, 0.589, 6.279], [8.596, 8.468, 5.622], [6.442, 0.258, 10.815], [9.443, 4.527, 12.821], [9.773, 7.464, 6.178], [3.448, 8.718, 5.134], [9.188, 4.302, 8.307], [2.792, 0.968, 12.375], [3.411, 1.947, 6.792], [9.308, 5.984, 13.532], [0.634, 7.739, 5.288], [2.672, 2.904, 14.766], [2.069, 1.305, 7.451], [1.263, 0.626, 12.503], [1.72, 7.426, 12.353], [9.116, 6.99, 10.817], [1.524, 6.832, 10.857], [8.252, 3.391, 10.488], [2.666, 6.396, 6.086], [0.243, 10.16, 8.675], [9.514, 8.478, 10.232], [3.633, 3.428, 10.15], [3.492, 4.275, 15.108], [9.349, 5.873, 6.105], [5.686, 9.836, 9.743], [1.223, 7.644, 13.901], [1.512, 8.005, 9.706], [8.902, 1.745, 8.173], [5.722, 1.743, 10.513], [9.834, 4.478, 6.819], [5.322, 5.3, 10.041], [8.306, 3.525, 12.109], [0.033, 2.397, 10.043], [1.863, 9.152, 6.974], [10.144, 7.732, 7.755], [6.03, 9.548, 5.263], [9.42, 3.087, 6.013], [0.948, 4.583, 6.968], [9.185, 1.55, 6.573], [3.348, 5.159, 8.151], [6.188, 6.695, 10.141], [7.209, 9.273, 7.599], [2.166, 7.961, 5.859], [5.942, 0.185, 14.922], [0.131, 8.568, 9.044], [6.906, 4.09, 12.637], [1.078, 0.036, 7.335], [4.611, 9.432, 7.442], [5.838, 8.989, 8.397], [5.655, 7.423, 8.786], [9.405, 0.603, 16.482], [3.508, 5.805, 17.263], [1.606, 4.341, 23.814], [5.809, 5.83, 15.722], [8.535, 6.476, 18.817], [4.045, 0.832, 23.864], [9.788, 0.785, 18.448], [5.518, 4.387, 20.287], [1.641, 2.594, 21.857], [6.496, 5.03, 17.956], [1.605, 0.841, 23.81], [6.858, 7.835, 23.815], [0.404, 4.422, 20.192], [5.483, 4.335, 22.341], [0.234, 4.337, 22.338], [8.151, 6.084, 23.438], [2.852, 4.242, 19.483], [6.516, 2.726, 19.632], [8.634, 9.54, 18.966], [2.031, 6.059, 19.679], [6.566, 7.931, 17.143], [4.048, 4.334, 23.865], [5.482, 0.833, 22.342], [9.295, 0.837, 23.866], [3.878, 9.794, 16.756], [1.643, 9.585, 21.856], [0.392, 0.783, 20.228], [9.298, 4.336, 23.864], [0.727, 9.588, 18.125], [0.454, 7.848, 20.221], [9.614, 2.588, 22.048], [5.196, 8.33, 14.251], [5.125, 2.596, 18.131], [8.149, 9.584, 23.44], [9.619, 9.589, 22.051], [4.366, 2.584, 22.051], [6.7, 9.61, 19.523], [0.444, 2.557, 18.266], [6.893, 6.086, 21.855], [9.617, 6.086, 22.045], [2.976, 7.855, 19.531], [4.955, 4.326, 16.754], [5.974, 7.822, 20.097], [9.482, 4.081, 18.771], [8.148, 2.586, 23.441], [4.367, 9.583, 22.048], [6.894, 9.58, 21.858], [6.857, 4.338, 23.811], [1.607, 7.834, 23.808], [4.942, 1.041, 16.679], [1.644, 6.082, 21.852], [9.987, 7.833, 18.402], [6.453, 0.076, 17.726], [4.368, 6.083, 22.048], [0.232, 0.839, 22.341], [5.944, 0.832, 20.235], [2.895, 0.839, 19.48], [5.738, 2.764, 15.684], [1.977, 9.574, 19.772], [1.881, 2.545, 19.763], [9.299, 7.834, 23.861], [8.361, 2.201, 18.764], [0.234, 7.835, 22.336], [5.486, 7.833, 22.341], [2.898, 6.083, 23.437], [2.897, 2.585, 23.44], [4.047, 7.833, 23.865], [6.804, 5.916, 19.774], [2.899, 9.582, 23.439], [6.891, 2.584, 21.858], [6.854, 0.834, 23.811], [7.693, 6.222, 16.622], [1.693, 5.458, 16.048], [9.124, 4.629, 16.88], [9.947, 0.81, 11.322], [8.008, 4.259, 20.074], [5.687, 2.286, 13.336], [5.841, 6.143, 13.304], [4.449, 7.718, 16.348], [9.317, 2.816, 15.165], [0.429, 8.959, 14.192], [8.155, 6.018, 14.636], [2.386, 7.357, 15.051], [0.282, 6.263, 14.212], [9.124, 7.837, 16.574], [1.63, 10.216, 15.762], [3.133, 1.73, 15.796], [0.797, 6.243, 18.051], [1.148, 3.346, 15.076], [7.745, 9.578, 16.232]]}, "structure_after_r2SCAN": {"cell_angstrom": [10.5, 10.5, 29.0], "elements": "O O O Si O Si Si Si O O O O O O Si O Si Si O O O O O O Si O Si O O Si Si Si O Si O O O Si Si O O O O O O O O Si O O O Si O Si O O O O O O Si O Si O Si O Si O Si O Si O O O O O O O Hf O O O O O O Hf Hf Hf O Hf O Hf O O Hf O O O O O O O O O O Hf O O Hf O O O O Hf O Hf Hf O O O O Hf O Hf O O Hf O O O Hf Hf O O Hf Hf Hf Hf O Hf Hf O O Hf Dy O Dy O Sr Sr Dy Sr O O O O O Sr O O O Dy", "tags": "101000111111111001111000110001010101111100111011101011100000001001110000112112112122122211111222121211211222112211112222212112211111212222212221111111111111111111", "positions_angstrom": [[5.965, 7.414, 11.463], [4.009, 0.845, 5.73], [2.865, 2.424, 12.949], [4.506, 9.771, 5.845], [3.148, 3.468, 6.197], [2.521, 4.906, 6.794], [3.756, 4.954, 9.69], [9.152, 2.98, 9.251], [5.951, 10.236, 12.316], [-0.02, 6.104, 10.522], [8.36, 2.082, 12.646], [7.856, 0.192, 10.544], [2.724, 5.804, 10.622], [8.805, 7.148, 12.248], [4.944, 9.749, 13.513], [4.399, 2.02, 8.09], [7.486, 9.611, 6.036], [4.17, 1.969, 9.748], [3.524, 10.43, 13.06], [3.112, 1.015, 10.604], [7.819, 6.357, 9.9], [7.993, 0.663, 5.895], [10.472, 0.589, 6.279], [8.596, 8.468, 5.622], [6.32, 0.186, 10.779], [9.096, 4.531, 12.653], [9.773, 7.464, 6.178], [3.448, 8.718, 5.134], [9.188, 4.302, 8.307], [2.586, 0.961, 12.162], [3.411, 1.947, 6.792], [8.946, 5.992, 13.352], [0.634, 7.739, 5.288], [2.35, 2.92, 14.456], [2.069, 1.305, 7.451], [1.082, 0.581, 12.392], [1.552, 7.334, 12.301], [9.082, 6.97, 10.674], [1.453, 6.781, 10.788], [7.992, 3.37, 10.337], [2.666, 6.396, 6.086], [0.243, 10.16, 8.675], [9.497, 8.476, 10.169], [3.603, 3.422, 10.147], [3.13, 4.312, 14.825], [9.349, 5.873, 6.105], [5.521, 9.8, 9.727], [0.87, 7.613, 13.762], [1.516, 7.985, 9.676], [8.902, 1.745, 8.173], [5.576, 1.671, 10.549], [9.834, 4.478, 6.819], [5.284, 5.301, 10.042], [7.969, 3.527, 11.953], [-0.137, 2.452, 10.152], [1.863, 9.152, 6.974], [10.144, 7.732, 7.755], [6.03, 9.548, 5.263], [9.42, 3.087, 6.013], [0.948, 4.583, 6.968], [9.185, 1.55, 6.573], [3.348, 5.159, 8.151], [6.202, 6.666, 10.111], [7.209, 9.273, 7.599], [2.166, 7.961, 5.859], [5.61, 0.16, 14.743], [0.142, 8.575, 9.027], [6.559, 4.073, 12.463], [1.078, 0.036, 7.335], [4.611, 9.432, 7.442], [5.838, 8.989, 8.397], [5.655, 7.423, 8.786], [8.999, 0.54, 16.12], [3.068, 5.741, 17.094], [1.221, 4.296, 23.404], [5.359, 5.88, 15.51], [8.182, 6.409, 18.476], [3.66, 0.787, 23.454], [9.366, 0.764, 18.076], [5.138, 4.355, 19.884], [1.256, 2.55, 21.447], [6.193, 4.902, 17.604], [1.22, 0.796, 23.4], [6.472, 7.791, 23.404], [0.018, 4.371, 19.788], [5.097, 4.29, 21.93], [-0.151, 4.293, 21.928], [7.766, 6.039, 23.028], [2.46, 4.17, 19.131], [6.155, 2.68, 19.268], [8.236, 9.501, 18.602], [1.691, 6.018, 19.241], [6.159, 7.94, 17.052], [3.662, 4.289, 23.454], [5.097, 0.788, 21.932], [8.91, 0.792, 23.456], [3.466, 9.811, 16.504], [1.258, 9.541, 21.446], [-0.016, 0.757, 19.823], [8.913, 4.291, 23.454], [0.31, 9.56, 17.732], [0.095, 7.822, 19.818], [9.229, 2.544, 21.638], [4.844, 8.283, 14.116], [4.674, 2.58, 17.844], [7.764, 9.539, 23.03], [9.234, 9.544, 21.64], [3.981, 2.539, 21.641], [6.289, 9.516, 19.107], [0.028, 2.532, 17.832], [6.507, 6.042, 21.445], [9.232, 6.042, 21.635], [2.603, 7.848, 19.044], [4.545, 4.305, 16.51], [5.544, 7.752, 19.759], [9.069, 4.097, 18.401], [7.763, 2.541, 23.031], [3.982, 9.538, 21.638], [6.508, 9.536, 21.447], [6.472, 4.293, 23.401], [1.222, 7.79, 23.398], [4.54, 1.039, 16.43], [1.258, 6.038, 21.442], [9.592, 7.808, 18.03], [6.102, 0.108, 17.386], [3.982, 6.039, 21.638], [-0.154, 0.795, 21.931], [5.573, 0.77, 19.837], [2.474, 0.809, 19.062], [5.323, 2.769, 15.424], [1.58, 9.537, 19.356], [1.454, 2.508, 19.351], [8.914, 7.789, 23.451], [7.963, 2.211, 18.339], [-0.151, 7.79, 21.926], [5.1, 7.788, 21.931], [2.513, 6.038, 23.026], [2.512, 2.54, 23.029], [3.662, 7.788, 23.455], [6.418, 5.878, 19.395], [2.514, 9.538, 23.028], [6.506, 2.539, 21.448], [6.469, 0.79, 23.401], [7.287, 6.21, 16.301], [1.28, 5.386, 15.777], [8.754, 4.657, 16.487], [9.725, 0.801, 11.303], [7.635, 4.227, 19.745], [5.449, 2.196, 13.148], [5.176, 6.007, 13.085], [4.01, 7.703, 16.222], [8.998, 2.764, 14.946], [0.075, 8.944, 13.924], [7.684, 6.07, 14.319], [1.995, 7.348, 14.944], [-0.096, 6.25, 14.09], [8.68, 7.811, 16.231], [1.24, 10.269, 15.446], [2.761, 1.749, 15.504], [0.382, 6.197, 17.686], [0.81, 3.334, 14.707], [7.334, 9.562, 15.913]]}, "notes_on_the_results": {"known_limit": "Where our DFT code holds a lanthanide's 4f shell in the core, it uses pslibrary's PAW files with an added f projector. That projector was set by agreement with VASP, so a repeat in VASP isn't wholly independent. "}, "run_times": ["melt and quench of 2 cells with the learned potential PET-MAD, 64 runs (162 atoms): 2,756 to 5,917 s each on 4 vCPUs (AMD EPYC, Intel Xeon).", "r²SCAN relaxation in our DFT code, 128 runs (162 atoms): 117 to 657 s each on 16 vCPUs (AMD EPYC, Intel Xeon).", "HSE06 single point in our DFT code, 3 runs (162 atoms): 577 to 1,061 s each on 16 vCPUs (AMD EPYC, Intel Xeon)."]}